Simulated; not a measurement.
{"formula": "CsScGeS3", "space_group": "P2_1/m", "property": "refractive index and optical absorption", "method": {"name": "r²SCAN+rVV10 by independent particles, moved to HSE06's gap, without excitons, local fields, phonons or spin–orbit coupling", "program": "dft", "known_error": "In our tests on 54 crystals with direct gaps over 1.2 eV, it missed the refractive index measured below the gap by 3% on average, while Abbe numbers were about a quarter too high, and absorption near the edge was often only half the measured."}, "notes": ["The onsets share the error of HSE06's gap. In our tests on 150 semiconductors to which it gave 1 to 4 eV, HSE06 missed the measured gap by 0.3 eV on average, and was up to about 1 eV too narrow in ionic ones.", "The remaining notes are on the crystal's structure and ground state.", "The gap in r²SCAN+rVV10 is typically 20 to 30% too narrow, by our tests."], "caution": "Some of these results are doubtful; see the notes after them.", "structure": {"cell": {"a": 8.677, "b": 3.768, "c": 10.745, "beta": 113.79}, "sites": [["Cs", "2e", 0.2236, 0.25, 0.2671], ["Sc", "2e", 0.6257, 0.25, 0.1509], ["Ge", "2e", 0.1343, 0.25, 0.5626], ["S", "2e", 0.1431, 0.25, 0.779], ["S", "2e", 0.5929, 0.25, 0.9059], ["S", "2e", 0.6693, 0.25, 0.408]], "relaxed_in": "r²SCAN+rVV10", "starting_structure": "a calculated one from the Open Quantum Materials Database"}, "values": {"refractive_index_at_long_wavelengths": 2.54, "electronic_permittivity": 6.43, "refractive_index_at_589_nm": 2.91, "refractive_index_at_589_nm_by_polarisation": {"at 17° from c": 2.49, "at 41° from a": 2.85, "along b": 3.35}, "birefringence_at_long_wavelengths": 0.421, "birefringence_at_589_nm": 0.862, "abbe_number": null, "onset_of_direct_absorption_at_1_per_μm_eV": 1.87, "onset_above_band_gap_eV": 0.1, "onset_of_direct_absorption_at_10_per_μm_eV": 2.63, "direct_absorption_at_589_nm_per_μm": 3.6, "efficiency_of_an_ideal_solar_cell_0.5_μm_thick_by_direct_absorption_percent": 23.8}, "ground_state": {"method": "r²SCAN+rVV10", "program": "dft", "energy_above_hull_meV_per_atom": 30, "magnetic_order": "none"}, "notes_on_the_results": {"notes": ["Every transition is moved up by 0.38 eV, which makes the least direct gap 1.83 eV, as in HSE06. The band gap in HSE06 is 1.77 eV, and without phonons nothing is absorbed between the two.", "The transition across r²SCAN+rVV10's least direct gap, at Γ, is weak: its Kane energy 2|p|²/m is 0.50 eV, as a mean over polarisations. The first transition at that point whose mean Kane energy is 1 eV or more lies 0.96 eV higher.", "Some polarisation reaches 1 per μm at 1.83 eV, and at 2.55 eV all of them do, a spread of 0.72 eV. The first polarisation lies at 39° from a and the last at 17° from c, 89° apart.", "Up to 9 eV, the mean ε₂, smoothed by 0.1 eV, has peaks of 6.6 at 2.8 eV, 6.8 at 3.7 eV, 6.3 at 4.3 eV and 7.7 at 5.9 eV.", "Light of 589 nm lies above the direct gap, so the index there is the real part of a complex one, which we haven't tested and which can change fast with the wavelength. The mean index rises by 0.3938 from 656 to 486 nm, for an Abbe number of 4.9, which doesn't count, since the crystal absorbs at or near those wavelengths.", "Sunlight (AM1.5G) offers 20.6 mA/cm² above the band gap of 1.77 eV, of which a film 500 nm thick on a mirror, with no reflection at its front, absorbs 17.7 by direct transitions. With only the radiative loss of a perfect absorber with that gap, a film's efficiency would be 23.8%."]}, "run_times": {"this_property": ["HSE06 single point with band energies (12 atoms, 48 k-points, bands at 6 k-points): 42 s on 16 vCPUs (Intel Xeon).", "r²SCAN+rVV10 single point with independent-particle optics (12 atoms, 60 k-points, 30-point k-mesh for the optics, 120 bands, k·p interpolation between the k-points): 52 s on 4 vCPUs (Intel Xeon).", "r²SCAN+rVV10 single point with independent-particle optics (12 atoms, 60 k-points, 1 k-point for the optics, 29 empty bands): 30 s on 4 vCPUs (Intel Xeon).", "Together these used 17 vCPU-minutes."]}}